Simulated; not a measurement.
{"formula": "MnN", "space_group": "Fm-3m", "property": "dilute substitutional solute", "of": {"solute": "Al"}, "method": {"name": "r²SCAN supercell, relaxed in a fixed cell and corrected for its strain", "program": "dft", "known_error": "In pure non-magnetic metals, plain r²SCAN missed 22 measured heats of solution by 0.13 eV on average and up to 0.5, 32 changes of volume by 0.6 Å³ and up to 3.8, with transition metals' the worst, and 18 bindings with a vacancy by 0.07 eV and up to 0.2, and all three heats at saturation were 0.3 to 0.7 eV too high; no compound was checked; no magnet was checked in this functional."}, "notes": ["One atom of Al took the place of one of Mn or N in an antiferromagnetic supercell of 72 atoms that repeats every 9.3 Å, and the atoms were relaxed in the fixed cell. Each of two unlike sites was calculated.", "The remaining notes are on the crystal's structure and ground state.", "r²SCAN can give a metal moments that are too large, or that the real one lacks, and can choose the wrong order.", "r²SCAN's large moments on Mn made several metals' volumes over 5% too large in our tests."], "caution": "Some of these results are doubtful; see the notes after them.", "values": {"replaces": "Mn", "heat_of_solution_from_its_element_eV": -1.89, "chemical_potential_of_the_replaced_atom_for_that_heat_from_its_element_eV": -0.57, "heat_of_solution_at_saturation_eV": 0.77, "change_of_volume_Å3_per_solute_atom": -1.1}, "structure": {"cell": {"a": 4.188}, "sites": [["Mn", "4a", 0, 0, 0], ["N", "4b", 0.5, 0.5, 0.5]], "relaxed_in": "r²SCAN", "starting_structure": "a calculated one from the Materials Project"}, "ground_state": {"method": "r²SCAN", "program": "dft", "energy_above_hull_meV_per_atom": 0, "magnetic_order": "antiferromagnetic"}, "notes_on_the_results": {"notes": ["Its heat of solution on Mn is −1.89 eV, counted from fcc Al (space group Fm-3m), so dissolving it gives off heat. By these energies the host can't form from its gas at 1000 K and 1 bar, so that is in the growth that needs the least of it, with a chemical potential, counted from the element at 0 K, of −0.57 eV for Mn, in equilibrium with solid Mn₃N₂ from the Materials Project. The heat would be 4.55 eV on N. At saturation the heat on Mn is 0.77 eV, with chemical potentials, counted from the elements at 0 K, of −2.66 eV for Al and −0.57 eV for Mn, in equilibrium with solid Mn₃N₂ from the Materials Project and solid AlN from the Materials Project. The higher the heat at saturation, the less dissolves.", "With the Al on Mn, relaxing moves the nearest atoms: 6 N by 0.06 Å inwards. The Al stays on the site, and as nearest neighbours has 6 N at 2.03 Å. By the cell's stress and the host's bulk modulus, each atom of Al would shrink the crystal by 1.1 Å³, or 12% of a mean atom's volume. The Al itself has next to no moment. The cell has a net moment of 3.36 μB.", "On N the Al would change the volume by +15.0 Å³, ends 1.35 Å off the site, and has 3 N at 1.89 to 1.95 Å and 2 Mn at 2.23 Å.", "No site between the atoms was calculated. Each cell was relaxed again after the Al had been pushed 0.3 Å off its place, so that no symmetry could hold it. That lowered the cell's energy by 0.79 eV for the lone Al on N, and the results above are for that form. A lower form may still have been missed. Zero-point motion and the entropy of vibrations are left out.", "The remaining notes are on the crystal's structure and ground state.", "In its magnetic order, a distortion strains the crystal by up to 1.0%, which is averaged out in the structure that is given."]}, "run_times": {"this_property": ["Choice of a supercell: 3 s on 16 vCPUs (AMD EPYC).", "r²SCAN single point (4 atoms, 4,320 k-points, spin-polarised): 32 s on 16 vCPUs (AMD EPYC).", "r²SCAN single point, 2 runs (4 atoms, 4,320 k-points, spin-polarised): 4 s each on one H100 GPU.", "r²SCAN single point, 3 runs (72 atoms, 240 k-points, spin-polarised): 5.5 to 11 min each on 16 vCPUs (AMD EPYC), summing to 25 min.", "r²SCAN relaxation in a fixed cell, 7 runs (72 atoms, 3×3×3 k-mesh, spin-polarised): from 58 s (4 steps) to 5.9 min (14 steps) on 16 vCPUs (AMD EPYC), summing to 17 min.", "Together these used 11 vCPU-hours and 8 s of an H100.", "Its runs, timed or not, include those on the perfect crystal, but not any shared ones behind its elements' energies and its competing phases."]}}